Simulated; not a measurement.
{"formula": "Zr4CO", "space_group": "P2/m", "property": "optical response and colour of a metal", "method": {"name": "r²SCAN", "program": "dft", "known_error": "In our tests on 21 metals, its reflectance near 633 nm missed the measured one by 4 percentage points in the median, but by 19 to 28 in copper, TiN and AuAl₂, and in an earlier test by 38 in VN."}, "notes": ["The spectrum is that of independent particles, without local fields or spin–orbit coupling. The free electrons' damping isn't calculated, but taken as 0.1 eV. The transitions between bands are smeared by 0.1 eV, and their lifetimes, which would smooth peaks and dips, are left out.", "A reflectance is a flat surface's at normal incidence, and the colour is that of its mirror reflection in daylight. They and ε are means over polarisations. The film is free-standing and has that mean ε, and the sunlight is AM1.5G. The sphere is far smaller than the wavelength, and a value for a range is a mean over photon energy.", "These are the figures of the magnetic order that is given, and can change much with that order. The plasma energy and colour can be far off if the moments are false.", "The lowest plasmon is taken as the first energy at which ε₁ rises through zero with an ε₂ under 2, or under 5 if that zero is sharp. The strongest peak of energy loss can lie far higher. Over 8 eV ε₁ often grazes zero, so the plasmon can be many eV wide, and another zero could have counted. Its energy hasn't been tested against measurement."], "caution": "The crystal's structure or ground state is in some doubt; see the notes after the results.", "structure": {"cell": {"a": 5.304, "b": 3.318, "c": 5.691, "beta": 90.81}, "sites": [["Zr", "2m", 0.2469, 0, 0.6775], ["Zr", "2n", 0.2464, 0.5, 0.167], ["C", "1a", 0, 0, 0], ["O", "1f", 0, 0.5, 0.5]], "relaxed_in": "r²SCAN", "starting_structure": "a calculated one from the Alexandria database"}, "values": {"unscreened_plasma_energy_of_free_electrons_eV": 3.0, "least_unscreened_plasma_energy_over_polarisations_eV": 2.5, "polarisation_of_plasmon_and_onset": "in the direction in which the crystal conducts best", "lowest_plasmon_eV": 16.56, "interband_onset_eV": null, "reflectance_percent": {"450 nm": 41, "550 nm": 46, "633 nm": 49, "650 nm": 49}, "permittivity_at_633_nm": {"ε1": 2.6, "ε2": 17}, "interband_ε2": {"0.5 eV": 39, "0.75 eV": 29, "1 eV": 26, "1.25 eV": 22, "1.5 eV": 18, "2 eV": 16, "3 eV": 12, "5 eV": 8.6}, "colour_CIELAB": {"L*": 73, "a*": 1, "b*": 5, "C*": 5}, "sunlight_absorbed_by_an_opaque_piece_percent": 50, "daylight_through_a_10_nm_film_percent": 31, "width_of_hyperbolic_range_eV": 0.0, "absorption_of_a_small_sphere_in_water_um2_per_um3": {"400 to 700 nm": 16, "700 to 1350 nm": 6.0}, "mean_interband_ε2_from_800_to_2500_nm": 26}, "ground_state": {"method": "r²SCAN", "program": "dft", "energy_above_hull_meV_per_atom": 68, "magnetic_order": "ferromagnetic", "kind_of_order_is_decided_in_this_method": false}, "notes_on_the_results": {"notes": ["The free electrons' plasma energy is 3.00 eV (3.3 at 3° from a, 3.2 along b and 2.5 nearly perpendicular to the ab plane). The plasmon is given for light polarised in the direction in which the crystal conducts best. That polarisation's ε₁ first rises through zero at 0.65 eV, but with an ε₂ of 46 that is too damped to count as a plasmon. The lowest zero that is sharp, or has little loss, is the plasmon at 16.56 eV.", "For light polarised in the direction in which the crystal conducts best, the ε₂ of the transitions between bands is already over 1 at 0.3 eV, the lowest energy that is looked at, so no onset is given. A clear window, in which it stays under 1 just above the plasmon, is looked for only where the plasmon lies under 5 eV.", "At 633 nm, by axis, ε is −0.52 + 17i at 26° from a, 2.2 + 16i at 27° from c and 5.9 + 16i along b. Depending on the polarisation, the reflectance runs from 46 to 52%, a contrast of 6 points.", "The absorption of a small sphere of it in water has no strong, clear peak between 0.5 and 5 eV, but rises to 50 μm² per μm³ by 5 eV. The sphere's plasmon needs ε₁ near −3.5 and a small ε₂.", "From 4.42 eV to 5.70 eV, ε₁ is negative for one polarisation and positive for another, and that is the widest of several such stretches. But to count as hyperbolic it has to be larger in size than ε₂ in both, and no such range is 0.05 eV wide. Within that stretch it comes nearest at 5.52 eV, where ε is −0.94 + 8.6i along c and 1.0 + 9.4i along a.", "The remaining notes are on the crystal's structure and ground state.", "The magnetic order is undecided, since the lowest states are too close to rank with confidence. DFT often gives a metal weak moments that the real one lacks, so this one's may not be real."]}, "run_times": {"this_property": ["r²SCAN single point with independent-particle optics (6 atoms, 900 k-points, 81 bands, k·p interpolation between the k-points, spin-polarised): 54 s on 16 vCPUs (AMD EPYC)."]}}